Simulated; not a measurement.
{"formula": "Cs3PbCd2Br9", "space_group": "P-3m1", "property": "band gap", "method": {"name": "HSE06, without phonons or spin–orbit coupling, but for the values that name the coupling", "program": "dft", "known_error": "In our tests on 31 oxides and halides of Zn, Cd, Ga, In, Ge, Sn or Sb, HSE06's gap was nearly always narrower than the measured one, by 0.55 eV on average."}, "notes": ["The change that spin–orbit coupling makes to the gap is from HSE06 made self-consistent with it.", "In our tests on five halides of Tl or Pb, HSE06's gap with the coupling was 0.4 to 1.0 eV narrower than the measured one."], "values": {"band_gap_eV": 2.2, "gap_type": "indirect", "valence_top_at": "H", "conduction_bottom_at": "A", "least_direct_gap_eV": 3.15, "least_direct_gap_at": "A", "band_gap_with_spin_orbit_eV": 2.06, "least_direct_gap_with_spin_orbit_eV": 2.88}, "structure": {"cell": {"a": 7.935, "c": 9.747}, "sites": [["Cs", "1a", 0, 0, 0], ["Cs", "2d", "1/3", "2/3", 0.3298], ["Pb", "1b", 0, 0, 0.5], ["Cd", "2d", "1/3", "2/3", 0.8428], ["Br", "3e", 0.5, 0, 0], ["Br", "6i", 0.1727, 0.8273, 0.6767]], "relaxed_in": "r²SCAN+rVV10", "starting_structure": "a calculated one from the Alexandria database"}, "ground_state": {"method": "r²SCAN+rVV10", "program": "dft", "energy_above_hull_meV_per_atom": 19, "band_gap_eV": 1.8, "band_gap_with_spin_orbit_eV": 1.68, "magnetic_order": "none"}, "run_times": {"this_property": ["HSE06 single point with band energies, 2 runs (15 atoms): 33 s (18 k-points, bands at 3 k-points) and 33 s (9 k-points, bands at 2 k-points) on 16 vCPUs (Intel Xeon).", "HSE06+SOC single point with band energies (15 atoms, 9 k-points, bands at 2 k-points): 79 s on 32 vCPUs (Intel Xeon).", "Together these used 60 vCPU-minutes."]}}